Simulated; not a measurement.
{"formula": "SiO2", "space_group": "P3_221", "property": "point defect", "of": {"defect": "interstitial Ag"}, "method": {"name": "HSE06 supercell at one k-point, with the atoms relaxed from where r²SCAN left them after a search in PBEsol, and corrected for its size, with r²SCAN's changes of energy in a larger supercell of 162 atoms", "program": "VASP 6.6.1, with our DFT code for the band gap and the permittivities, and pydefect 0.10.1 for the correction", "known_error": "Twelve levels of V to Ni in five semiconductors, none an oxide or halide, lay 0.2 eV too near the valence band on average and up to 0.75; those tests had no larger supercell, no relaxation in the hybrid and no 4d or 5d guest. This method failed a later check on impurities of many sorts, though it would have passed without the cases in Ge. It missed 11 of 52 measured levels, and we allowed at most a fifth. With each missed one put at a band edge, it was off by 17% of the gap on average, and a guess of mid-gap by 24%. That leaves out 54 more, which it hadn't settled or hadn't been run for. Of the 33 in hosts other than Ge it missed 2, and was off by 9%, against that guess's 24%."}, "notes": ["Charges from +3 to −1 were calculated, in a supercell of 72 atoms whose images lie 9.8 Å apart. There, at one mean-value k-point, away from Γ, VASP relaxed 19 defect structures with PBEsol, and then, with r²SCAN, the best at each charge that the defect held. A relaxation stops, often at its first step in the second functional, once it is predicted to gain under 4 meV more in the first or 8 meV in the second, and that gain is counted. One that runs out of steps may have up to 50 meV left. The size correction (after Kumagai and Oba) uses a static permittivity of 4.4 to 4.6 by axis.", "Each charge's spin was chosen at a k-point that splits degenerate levels, and in PBEsol unless another came close there, so a higher one may be the true one. Only its likeliest places were calculated, so a lower one may have been missed. Only the nearest neighbours are listed, so longer bonds may be left out.", "The remaining notes are on the crystal's structure and ground state.", "The gap in r²SCAN is typically 20 to 30% too narrow, by our tests."], "caution": "Some of these results are doubtful; see the notes after them.", "structure": {"cell": {"a": 4.923, "c": 5.418}, "sites": [["Si", "3a", 0.4693, 0, "2/3"], ["O", "6c", 0.1448, 0.7315, 0.5483]], "relaxed_in": "r²SCAN", "starting_structure": "a measured one from the Crystallography Open Database"}, "values": {"host_band_gap_eV": 7.81, "stable_charges": [2, 1, -1], "further_charges_may_be_stable": true, "transition_levels": [{"charges": "+2/+1", "above_valence_band_eV": 0.19, "below_conduction_band_eV": 7.62}, {"charges": "+1/-1", "above_valence_band_eV": 6.09, "below_conduction_band_eV": 1.72}]}, "ground_state": {"method": "r²SCAN", "program": "our DFT code", "energy_above_hull_meV_per_atom": 0, "magnetic_order": "none"}, "notes_on_the_results": {"notes": ["VASP then relaxed the perfect cell and five of the defect's structures in HSE06, on the same lattice. The perfect cell's atoms moved by up to 0.02 Å, which gained 0.05 eV, and the defect's structures were given the same moves beforehand. The valence-band top is the perfect cell's highest level, moved by r²SCAN's step from its k-point to the true top. The gap of 7.81 eV is HSE06's by our DFT code on r²SCAN's structure, plus the 0.03 eV by which relaxing widened it at the cell's k-point.", "With r²SCAN, VASP also relaxed the states that are stable or nearly so in a larger supercell, of 162 atoms whose images lie 13.8 Å apart, and corrected them likewise. That changed their energies by +0.07 eV at +2, +0.11 eV at +1, +0.16 eV at 0 and +0.43 eV at −1. HSE06 wasn't run in that cell, and its energies at those charges are given the same changes. A still larger cell might move a level by up to as much again, either way.", "As the Fermi level rises through the gap, the defect's charge goes from +2 to +1, then −1. (+2/+1) lies 0.19 eV above the valence-band top and 7.62 eV below the conduction-band bottom. (+1/−1) lies 6.09 eV above the valence-band top and 1.72 eV below the conduction-band bottom. It takes more than one electron at once, but there the charge 0 lies 0.10 eV higher, so near that a negative U isn't shown.", "Counting from the valence-band top, the study from r²SCAN's energies, in HSE06's gap of 7.78 eV on r²SCAN's structure, has (+2/+1) at 0.50 eV; (+1/−1) at 5.99 eV.", "At a charge of +1, it has 6 O at 2.23 to 2.69 Å. At a charge of +2, with one unpaired electron and 55% of the atoms' spin on one Ag, it has 6 O at 2.06 to 2.50 Å. At a charge of −1, it has 1 Si at 2.36 Å and 4 O at 2.42 to 2.87 Å, and 2 O atoms have moved 1.0 Å away from it.", "The defect's own relaxation in HSE06 gained 0.06 eV at +3, 0.02 eV at +2, 0.01 eV at +1, 0.01 eV at 0 and 0.02 eV at −1.", "The following capture's numbers are only for information, and aren't settled, since one of its two states isn't counted as stable. At a charge of −1 the defect can capture a hole from the valence-band top, which frees 5.99 eV. The atoms then move, by 2.6 amu^½ Å in mass-weighted distance, and give 1.33 eV to phonons, so the emission peaks at 4.66 eV. Of that relaxation, 0.37 eV is the correction for the cell's size, mostly for the ions' polarisation beyond it. The motion and its forces are only those within the cell. By the forces that set off that motion, the phonons' mean energy is 73 meV, and so the Huang–Rhys factor is 18. That makes the band 0.74 eV wide at half its height in the cold, and 0.78 eV at 300 K. The two states' parabolas cross 4.1 eV up, which is the classical barrier to capture without light. Any error in HSE06's gap passes into these energies. This capture is at the level (0/−1), 5.99 eV above the valence-band top and 1.82 eV below the conduction-band bottom. That isn't among the levels above, since the state at a charge of 0 misses being stable by 0.10 eV where it comes nearest. In that state, with one unpaired electron and 78% of the atoms' spin on one Ag and two O, it has 6 O at 2.37 to 2.89 Å and 1 Si at 2.50 Å.", "Where Ag has a partly filled d or f shell, its levels are less sure, since its starting structures and spins come from semilocal functionals, and a hybrid too can misplace such a shell. That near the valence-band top, and at so high a charge, (+2/+1) may not lie in the gap at all, given the error of the correction for the cell's size.", "In the study in r²SCAN, the last hole at a charge of +2 is bound hardly more deeply, if at all, than one that traps itself in the perfect crystal, which gains 0.68 eV with its self-interaction avoided. So it may belong or pass to the host, and that charge may not be stable. HSE06 often makes so wide a gap too narrow, by a few tenths of an eV or, in the widest, by over 2 eV, so levels may lie further from one edge or both than is given, and one just inside the true gap may be missed.", "The functionals r²SCAN, HSE06 and DD-RSH-CAM agree that this defect can turn positive (a donor level) or negative (an acceptor level), and that it is stable at a charge of +2, +1 and −1. A level counts here however deep it is, and needn't dope the crystal. Further charges may be stable in r²SCAN and HSE06. Of the levels that can be compared, (+2/+1) differs most: r²SCAN, HSE06 and DD-RSH-CAM put it 6%, 2% and 17% of the way up their gaps, and differ by 15% of the gap. These results aren't independent: each hybrid starts from r²SCAN's structures and spins and tries no other charge, and r²SCAN takes HSE06's band edges.", "Across a series of dopants between the atoms in this crystal, r²SCAN and HSE06 agree on the trend of the levels that both give as values. Among 7 dopants, 26 pairs of those levels have the same charges and lie at least 5% of the gap apart in some functional, and both put 26 of these pairs in the same order. That leaves out any level that one of them doesn't settle, on which they may agree less. On whether a dopant can turn positive, negative, both or neither anywhere in the gap, they agree for 8 of the 8 whose stable charges both give. DD-RSH-CAM has too few of those levels to be compared."]}, "run_times": {"this_property": ["Our DFT code, r²SCAN single point (9 atoms, 5×5×5 k-mesh): 3 s on 4 vCPUs (AMD EPYC).", "Our DFT code, HSE06 single point with band energies (9 atoms, 4×4×4 k-mesh, bands at 3 k-points): 11 s on 16 vCPUs (AMD EPYC).", "Our DFT code, r²SCAN single point with band energies (9 atoms, 180 k-points, bands at 4 k-points): 4 s on 4 vCPUs (AMD EPYC).", "Our DFT code, r²SCAN DFPT Γ-point phonons, permittivity and Born charges with their ground state (9 atoms, 5×5×5 k-mesh, further k-points of its own for the field's response): 11 s on 16 vCPUs (AMD EPYC).", "pydefect, finite-size charge corrections, 29 runs: 2 to 3 s each on 4 vCPUs, summing to 69 s.", "Its runs, timed or not, include those on the perfect crystal, and the semilocal search for the defect's structures."]}}